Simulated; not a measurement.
{"material": "amorphous SiO₂/largely crystalline HfO₂ with an oxide layer of 75% Ge and 25% Th", "family": "dipole layers between amorphous silica and largely crystalline hafnia", "design": {"dopant": "Ge", "codopant": "Th", "share": 25}, "added_cations_1e14_per_cm2": {"Ge": 5.44, "Th": 1.81}, "method": "Learned potentials made this structure. NEP89 quenched the two films, and PET-MAD relaxed them, and then, with every mass set to 25 u, melted the middle of the stack at 5000 K, held it at 3200 K for 4.5 ps, cooled it to 1400 K in 9 ps and then to 100 K, and relaxed it. r²SCAN at 500 eV (PAW, Γ point, dipole correction) then relaxed it for up to 12 steps, towards 0.12 eV/Å. Atoms tagged 0 stayed where the potentials put them, and those tagged 2 moved as one body. The undoped stacks' and crystalline oxides' values were calculated beforehand in the DFT code, with the same PAW files. A threshold shift is the vacuum step of a blank, which is the same stack with a layer of HfO₂, less this stack's.", "check_against_measurements": "This method missed its check: for six elements, differences between mean shifts were 0.32 V off, where 0.25 was allowed and predicting no change gives 0.44. That supports a large change's direction, and not its size. The other quantities are unchecked. No measured shift was compared for Ge. No measured shift was compared for Th.", "limits": "There is no silicon channel, gate metal or fixed charge, and the layer was put at the interface by hand. The potentials have no explicit long-range electrostatics. PET-MAD's energies favour large dipoles more than r²SCAN's do, so it probably exaggerates differences between layers. The slab's free faces can set its gap. The melt's height is fixed by an assumed volume for each oxide, which the added thickness mostly repeats.", "note": "This is one small glass. Its step scatters from glass to glass by 0.6 to 1.2 V, depending on the layer, so only the mean of many is a prediction. A state's shares are as the DFT code divides it among the atoms, and another division would give other shares.", "zero_of_the_shifts": "The blank only adds HfO₂ to HfO₂, which should shift nothing, yet its vacuum step lies 0.26 ± 0.05 V from that of the stack with no layer, for an unknown cause. So the zero of these shifts is unsure by about that much, and those from the blank were mostly more negative than the measured ones. This layer's mean shift is negative from the blank and positive from the stack with no layer, so the calculation doesn't show which way it moves a threshold.", "threshold_shift_of_all_cells_V": {"mean": -0.106, "standard_error": 0.07, "cells": 124, "mean_from_the_stack_with_no_layer": 0.166}, "r2SCAN": {"vacuum_step_hafnia_less_silica_eV": -1.986, "slab_gap_eV": 4.379, "highest_filled_state_shares": {"O": 0.95, "Si": 0.0, "Hf": 0.04, "Ge": 0.0, "Th": 0.01}, "lowest_empty_state_shares": {"O": 0.47, "Si": 0.0, "Hf": 0.41, "Ge": 0.1, "Th": 0.02}, "threshold_shift_V": 0.756, "largest_force_left_eV_per_angstrom": 0.112, "dopants": {"Ge": {"effective_coordination_number": 4.24, "oxygen_bond_angstrom": 1.781, "share_of_its_oxygens_on_Si": 0.08, "share_of_its_oxygens_on_Hf": 0.75}, "Th": {"effective_coordination_number": 5.22, "oxygen_bond_angstrom": 2.295, "share_of_its_oxygens_on_Si": 0.0, "share_of_its_oxygens_on_Hf": 0.7}}, "Si_O_Si_bridges": 47, "oxygens_on_one_Si": 2, "O_O_bonds": 0}, "structure_from_the_learned_potentials": {"cell_angstrom": [10.5, 10.5, 30.0], "elements": "O Si O O Si Si O O O O O Si O Si O Si O O Si O O O O Si Si O Si O Si O Si O O O Si Si O O Si O O O Si O Si O Si Si Si O O O Si Si O O O Si O O O O O O O Si O O O O O O O O O Hf Hf O O O O O O O O Hf O O O O O O O Hf O O O O O O Hf Hf O O O O Hf O Hf Hf O O O Hf Hf O O O O Hf O O O Hf O Hf O O O Hf Hf Hf O Hf O Hf O Hf Hf Hf Hf O O Hf O Ge O Ge Ge O Th O O Th O Ge O Ge Ge O O O O O O O O O", "tags": "100000110010011000101101101111001010101110010001001100001110001000001010212211122222122112221212211112211111122111121221112122222222221111221111111111111111111111111111", "positions_angstrom": [[8.438, 9.359, 9.886], [5.124, 1.172, 6.478], [5.323, 3.706, 8.816], [8.865, 1.651, 6.181], [7.66, 2.62, 6.7], [10.136, 1.412, 7.151], [2.36, 9.07, 12.743], [3.612, 0.391, 10.817], [8.237, 4.099, 6.448], [4.528, 6.225, 8.822], [10.451, 8.235, 12.47], [8.641, 9.618, 8.308], [7.549, 8.554, 5.456], [3.868, 1.301, 12.157], [3.691, 2.84, 11.76], [0.167, 6.698, 8.842], [8.772, 8.165, 7.606], [3.753, 8.69, 9.283], [2.822, 9.972, 9.704], [9.89, 0.076, 8.03], [10.01, 4.127, 10.498], [0.161, 0.275, 12.411], [0.75, 8.021, 8.046], [9.596, 7.064, 11.795], [0.954, 9.406, 11.985], [2.434, 0.303, 8.342], [7.315, 8.576, 10.776], [8.042, 7.509, 11.742], [2.461, 3.588, 11.058], [3.216, 4.634, 10.152], [5.025, 7.752, 8.867], [9.002, 6.321, 5.638], [6.323, 1.7, 10.487], [10.246, 2.674, 8.18], [9.564, 1.407, 12.063], [6.013, 2.256, 9.013], [8.041, 1.062, 12.492], [3.163, 4.462, 7.419], [10.463, 2.753, 9.766], [1.533, 4.37, 12.114], [6.501, 9.701, 11.57], [3.552, 1.296, 6.098], [1.809, 5.321, 7.117], [9.896, 2.851, 12.743], [9.44, 5.14, 6.666], [1.423, 5.681, 8.67], [2.34, 0.419, 6.732], [10.409, 4.264, 12.108], [8.935, 7.883, 5.998], [7.305, 10.165, 7.584], [1.423, 9.5, 10.422], [6.046, 1.689, 16.579], [4.047, 4.688, 8.811], [1.264, 8.144, 6.497], [5.156, 1.198, 8.116], [0.493, 4.634, 6.396], [6.254, 7.789, 9.888], [6.607, 0.788, 11.808], [9.599, 1.567, 10.448], [9.471, 5.82, 8.144], [0.996, 1.225, 6.326], [10.416, 8.448, 5.593], [0.702, 4.28, 14.528], [2.024, 6.709, 6.25], [6.22, 2.295, 5.988], [6.49, 9.203, 6.535], [7.465, 2.416, 8.304], [5.609, 8.139, 7.391], [10.234, 7.001, 10.322], [2.268, 9.375, 6.21], [1.543, 2.567, 10.172], [5.518, 10.246, 5.801], [4.39, 5.011, 24.494], [3.188, 1.917, 20.094], [6.875, 10.26, 22.726], [8.35, 3.26, 24.113], [9.453, 6.788, 20.437], [5.46, 1.674, 20.942], [2.833, 6.384, 15.148], [1.625, 3.257, 22.727], [4.392, 8.509, 24.49], [6.872, 3.261, 22.73], [9.597, 3.269, 22.526], [4.393, 1.51, 24.49], [3.204, 4.596, 20.213], [5.76, 5.011, 23.02], [4.35, 10.262, 22.533], [7.569, 8.314, 16.128], [0.183, 6.729, 18.867], [1.625, 6.757, 22.729], [1.95, 1.505, 24.54], [9.645, 1.512, 24.479], [8.473, 8.495, 19.837], [0.511, 5.008, 23.012], [2.44, 10.004, 19.873], [7.204, 8.512, 24.541], [1.95, 5.005, 24.542], [10.428, 10.269, 18.967], [5.081, 8.543, 20.822], [3.738, 3.274, 16.09], [8.767, 8.682, 17.675], [0.514, 8.506, 23.01], [4.346, 6.762, 22.535], [5.578, 4.797, 20.886], [8.024, 6.538, 18.047], [0.653, 3.203, 19.115], [2.268, 4.596, 15.714], [1.174, 9.963, 14.899], [7.164, 6.338, 16.297], [0.515, 1.506, 23.009], [7.205, 1.509, 24.54], [8.234, 5.158, 20.57], [0.67, 4.738, 17.001], [4.358, 10.464, 20.363], [9.236, 10.303, 20.511], [1.95, 8.508, 24.541], [7.421, 10.077, 18.082], [6.874, 6.76, 22.731], [1.627, 10.258, 22.724], [1.479, 1.308, 19.28], [0.31, 8.458, 20.899], [9.697, 5.643, 12.563], [9.643, 5.013, 24.486], [6.798, 4.956, 19.103], [9.645, 8.509, 24.481], [8.351, 6.758, 24.114], [4.345, 3.266, 22.535], [9.598, 6.761, 22.525], [7.203, 5.01, 24.544], [3.096, 3.256, 24.119], [8.351, 10.259, 24.111], [5.762, 1.51, 23.019], [9.601, 10.261, 22.525], [3.097, 10.256, 24.117], [8.393, 1.526, 20.014], [9.482, 3.329, 20.349], [3.133, 8.412, 17.525], [1.534, 5.127, 19.052], [3.097, 6.756, 24.119], [5.763, 8.511, 23.018], [4.347, 6.607, 20.409], [4.784, 0.073, 18.489], [0.31, 5.055, 20.841], [1.441, 8.477, 19.008], [9.353, 10.472, 16.472], [2.721, 10.045, 14.136], [0.391, 8.606, 17.189], [0.587, 10.255, 16.47], [5.186, 3.156, 17.007], [5.51, 6.47, 18.871], [8.16, 1.692, 17.506], [5.24, 7.2, 16.215], [8.717, 5.58, 15.368], [5.458, 9.63, 16.744], [1.562, 0.943, 17.296], [4.386, 3.218, 20.523], [5.304, 3.353, 18.815], [9.907, 4.363, 15.708], [3.552, 6.967, 16.645], [8.38, 3.659, 18.634], [3.0, 5.51, 17.55], [6.338, 4.522, 16.868], [5.359, 1.111, 12.776], [0.242, 1.451, 20.936], [4.122, 9.695, 15.044], [9.192, 2.829, 15.974], [2.848, 1.117, 13.392], [2.514, 6.97, 19.783]]}, "structure_after_r2SCAN": {"cell_angstrom": [10.5, 10.5, 30.0], "elements": "O Si O O Si Si O O O O O Si O Si O Si O O Si O O O O Si Si O Si O Si O Si O O O Si Si O O Si O O O Si O Si O Si Si Si O O O Si Si O O O Si O O O O O O O Si O O O O O O O O O Hf Hf O O O O O O O O Hf O O O O O O O Hf O O O O O O Hf Hf O O O O Hf O Hf Hf O O O Hf Hf O O O O Hf O O O Hf O Hf O O O Hf Hf Hf O Hf O Hf O Hf Hf Hf Hf O O Hf O Ge O Ge Ge O Th O O Th O Ge O Ge Ge O O O O O O O O O", "tags": "100000110010011000101101101111001010101110010001001100001110001000001010212211122222122112221212211112211111122111121221112122222222221111221111111111111111111111111111", "positions_angstrom": [[8.434, 9.368, 9.887], [5.124, 1.172, 6.478], [5.323, 3.706, 8.816], [8.865, 1.651, 6.181], [7.66, 2.62, 6.7], [10.136, 1.412, 7.151], [2.202, 9.167, 13.078], [3.575, 0.38, 10.886], [8.237, 4.099, 6.448], [4.528, 6.225, 8.822], [10.43, 8.237, 12.485], [8.641, 9.618, 8.308], [7.549, 8.554, 5.456], [3.8, 1.278, 12.248], [3.621, 2.816, 11.835], [0.167, 6.698, 8.842], [8.772, 8.165, 7.606], [3.753, 8.69, 9.283], [2.82, 9.972, 9.732], [9.89, 0.076, 8.03], [9.967, 4.126, 10.476], [0.11, 0.3, 12.464], [0.75, 8.021, 8.046], [9.585, 7.074, 11.795], [0.934, 9.435, 12.092], [2.434, 0.303, 8.342], [7.308, 8.594, 10.775], [8.034, 7.523, 11.735], [2.433, 3.586, 11.096], [3.214, 4.592, 10.157], [5.025, 7.752, 8.867], [9.002, 6.321, 5.638], [6.294, 1.706, 10.495], [10.246, 2.674, 8.18], [9.521, 1.434, 12.091], [6.013, 2.256, 9.013], [7.992, 1.108, 12.512], [3.163, 4.462, 7.419], [10.44, 2.742, 9.771], [1.48, 4.376, 12.142], [6.499, 9.714, 11.579], [3.552, 1.296, 6.098], [1.809, 5.321, 7.117], [9.867, 2.883, 12.758], [9.44, 5.14, 6.666], [1.423, 5.681, 8.67], [2.34, 0.419, 6.732], [10.356, 4.276, 12.074], [8.935, 7.883, 5.998], [7.305, 10.165, 7.584], [1.479, 9.467, 10.546], [5.674, 1.705, 17.165], [4.047, 4.688, 8.811], [1.264, 8.144, 6.497], [5.156, 1.198, 8.116], [0.493, 4.634, 6.396], [6.247, 7.804, 9.892], [6.565, 0.804, 11.823], [9.574, 1.57, 10.472], [9.471, 5.82, 8.144], [0.996, 1.225, 6.326], [10.416, 8.448, 5.593], [0.397, 4.258, 15.014], [2.024, 6.709, 6.25], [6.22, 2.295, 5.988], [6.49, 9.203, 6.535], [7.465, 2.416, 8.304], [5.609, 8.139, 7.391], [10.232, 6.992, 10.326], [2.268, 9.375, 6.21], [1.51, 2.57, 10.206], [5.518, 10.246, 5.801], [3.866, 5.019, 25.058], [2.732, 1.921, 20.581], [6.351, 10.268, 23.29], [7.826, 3.268, 24.677], [9.005, 6.827, 20.97], [4.968, 1.689, 21.502], [2.498, 6.411, 15.71], [1.101, 3.265, 23.292], [3.869, 8.517, 25.055], [6.348, 3.269, 23.295], [9.073, 3.276, 23.09], [3.869, 1.518, 25.055], [2.702, 4.593, 20.749], [5.236, 5.019, 23.585], [3.826, 10.27, 23.098], [7.249, 8.286, 16.602], [-0.288, 6.816, 19.353], [1.101, 6.765, 23.294], [1.426, 1.513, 25.105], [9.121, 1.52, 25.044], [8.02, 8.502, 20.308], [-0.012, 5.015, 23.577], [1.986, 10.006, 20.401], [6.68, 8.519, 25.106], [1.426, 5.012, 25.107], [10.005, 10.193, 19.46], [4.596, 8.538, 21.42], [3.336, 3.267, 16.663], [8.447, 8.709, 18.12], [-0.009, 8.514, 23.574], [3.822, 6.77, 23.099], [5.079, 4.806, 21.446], [7.559, 6.503, 18.551], [0.154, 3.194, 19.647], [1.904, 4.626, 16.24], [0.891, 10.331, 15.221], [6.796, 6.329, 16.777], [-0.009, 1.514, 23.574], [6.682, 1.517, 25.105], [7.758, 5.208, 21.112], [0.267, 4.761, 17.501], [3.892, 10.459, 20.914], [8.837, 10.244, 21.045], [1.426, 8.516, 25.105], [7.079, 10.095, 18.472], [6.35, 6.768, 23.295], [1.104, 10.265, 23.288], [1.014, 1.303, 19.813], [-0.204, 8.495, 21.474], [9.676, 5.652, 12.568], [9.119, 5.02, 25.051], [6.336, 5.009, 19.641], [9.121, 8.516, 25.046], [7.827, 6.766, 24.678], [3.821, 3.273, 23.1], [9.074, 6.769, 23.089], [6.679, 5.018, 25.108], [2.572, 3.264, 24.684], [7.827, 10.266, 24.675], [5.238, 1.517, 23.583], [9.077, 10.268, 23.089], [2.573, 10.264, 24.681], [8.017, 1.482, 20.499], [9.0, 3.338, 20.894], [2.736, 8.402, 18.086], [1.056, 5.147, 19.576], [2.573, 6.764, 24.684], [5.239, 8.518, 23.583], [3.844, 6.613, 20.974], [4.449, -0.046, 19.086], [-0.176, 5.084, 21.363], [1.056, 8.501, 19.434], [9.034, 10.498, 16.906], [2.458, 10.219, 14.45], [0.086, 8.639, 17.547], [0.274, 10.291, 16.826], [4.788, 3.166, 17.576], [5.017, 6.499, 19.451], [7.84, 1.716, 18.005], [4.876, 7.247, 16.799], [8.356, 5.568, 15.841], [5.094, 9.655, 17.243], [1.162, 0.91, 17.837], [3.914, 3.234, 21.053], [4.85, 3.391, 19.369], [9.567, 4.366, 16.155], [3.199, 6.956, 17.232], [7.896, 3.65, 19.207], [2.577, 5.52, 18.117], [5.903, 4.556, 17.413], [5.317, 1.094, 12.801], [-0.196, 1.42, 21.489], [3.727, 9.852, 15.542], [8.834, 2.845, 16.446], [2.818, 1.16, 13.53], [2.012, 6.976, 20.334]]}, "run_times": ["melt and quench of 2 cells with the learned potential PET-MAD, 64 runs (168 atoms): 2,076 to 5,942 s each on 4 vCPUs (AMD EPYC, Intel Xeon).", "r²SCAN relaxation, 127 runs (168 atoms): 163 to 1,431 s each on 16 vCPUs (AMD EPYC, Intel Xeon).", "HSE06 single point, 4 runs (168 atoms): 518 to 877 s each on 16 vCPUs (AMD EPYC, Intel Xeon)."]}